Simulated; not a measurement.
{"formula": "RbPuO3", "space_group": "Pm-3m", "property": "effective masses", "method": {"name": "r²SCAN without spin–orbit coupling or phonons, as the bare bands' conductivity masses, averaged over each edge's carriers at 300 K", "program": "The DFT code and BoltzTraP2 26.3.1", "known_error": "We have no test on magnets or on bands as narrow as its electrons', whose masses depend strongly on the functional, and whose real carriers often hop as small polarons."}, "notes": ["The distance to the next band is the least at one k-point, among the states within 0.1 eV of the edge.", "The moments are held in their order, which a real crystal may have lost at 300 K. Another order, even of nearly the same energy, can halve or double a heavy mass.", "Values are capped at 50 mₑ. A heavier mass is only rough, and the interpolation's noise can make it far too light.", "In reality an actinide's 5f bands are much changed by spin–orbit coupling and by correlation, which are left out, so the figures for any edge that is made of them are only a rough guide.", "The remaining notes are on the crystal's structure and ground state.", "A partly filled 5f shell has several states in r²SCAN, and a calculation can end in one that is up to 0.1 eV per atom above the lowest, with another gap and another ranking of the magnetic orders.", "r²SCAN puts the filled 5f levels of plutonium too high and the empty ones too low, so the real gap may be much wider than r²SCAN's, as it was by 1.5 to 2 eV in our tests of three dioxides.", "r²SCAN can choose the wrong magnetic order, or give one to a crystal that really has none."], "caution": "Some of these results are doubtful; see the notes after them.", "values": {"electron_mass_mₑ": "over 50", "electron_density_of_states_mass_mₑ": 44, "effective_density_of_conduction_states_at_300_K_per_cm3": 7.4e+21, "distance_to_the_next_conduction_band_of_its_spin_eV": 0.17, "hole_mass_mₑ": 1.9, "hole_density_of_states_mass_mₑ": 4.6, "effective_density_of_valence_states_at_300_K_per_cm3": 2.5e+20, "distance_to_the_next_valence_band_of_its_spin_eV": 0.32}, "structure": {"cell": {"a": 4.288}, "sites": [["Rb", "1a", 0, 0, 0], ["Pu", "1b", 0.5, 0.5, 0.5], ["O", "3c", 0, 0.5, 0.5]], "relaxed_in": "r²SCAN", "starting_structure": "a calculated one from the Materials Project"}, "ground_state": {"method": "r²SCAN", "program": "dft", "energy_above_hull_meV_per_atom": 41, "magnetic_order": "antiferromagnetic"}, "notes_on_the_results": {"notes": ["Electrons: 1200 mₑ in all directions. Their density-of-states mass, with all bands and valleys, is 44.4 mₑ. At the edge's own wavevector, the next band of its spin lies 0.17 eV higher. Among the states within 0.1 eV of the edge, that vertical distance is no smaller.", "The gap of these bands, 1.10 eV, is well under HSE06's, 2.57, so their edges may be other states than the real ones, or have other shapes.", "The magnetic cell is twice as large as the crystal's primitive cell. That folds the bands, so the next band can be the same one, brought from another wavevector.", "The remaining notes are on the crystal's structure and ground state.", "The ground state's moments on plutonium are the spins alone, without the orbital moments that spin–orbit coupling brings. The real moments on plutonium, and their order, may be quite different, or they may vanish."]}, "run_times": {"this_property": ["r²SCAN single point with band energies, 3 runs (10 atoms, 8×8×8 k-mesh, bands at 20 k-points, spin-polarised): 41 to 49 s each on 4 vCPUs (Intel Xeon), summing to 2.2 min.", "r²SCAN single point with band energies, 5 runs (10 atoms, 8×8×8 k-mesh, spin-polarised): from 48 s (bands at 20 k-points) to 94 s (bands at 116 k-points) on 16 vCPUs, summing to 6.2 min.", "BoltzTraP2, band interpolation and Boltzmann transport (10 atoms, 16 bands, 157 irreducible k-points): 8 s on 4 vCPUs (AMD EPYC).", "Together these used 1.8 vCPU-hours."]}}